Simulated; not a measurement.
{"formula": "CrI2Br", "space_group": "C2/m", "property": "magnetic ground state among collinear orders", "method": {"name": "r²SCAN+U+rVV10 (U = 1 eV on Cr)", "program": "dft", "known_error": "On oxides and halides with a U in our tests, it told rightly whether a magnet has a net moment or is an antiferromagnet in 158 of 184, missed measured ordered moments by 0.3 μB on average, and gave an order to 10 of 11 that really have none. Its competing phases and elements may have used any of our builds. Put on one zero, their energies agreed within 0.13 meV per atom in nine of ten, but about one magnetic run in fifty ended in another state."}, "notes": ["The moments are spins alone, and a site's is that within a sphere whose radius is about 0.4 of its atom's shortest bond.", "The values with spin–orbit coupling rest on a further run, with no atom moved and the spins started along c. All the others leave it out.", "In our tests on five chlorides and bromides, the gap in r²SCAN with a U was up to 1.5 eV too narrow."], "caution": "Some of these results are doubtful; see the notes after them.", "structure": {"cell": {"a": 6.848, "b": 11.48, "c": 6.944, "beta": 108.26}, "sites": [["Cr", "4g", 0, 0.1612, 0], ["I", "8j", 0.2516, 0.1741, 0.7632], ["Br", "4i", 0.2078, 0, 0.2202]], "relaxed_in": "r²SCAN+U+rVV10 (U = 1 eV on Cr)", "starting_structure": "a calculated one from the Open Quantum Materials Database"}, "values": {"magnetic_order": "ferromagnetic", "kind_of_order_is_decided_in_this_method": true, "net_moment_μB_per_formula_unit": 3.0, "magnetisation_T": 0.27, "site_moments_μB": {"Cr": 3.04, "I": -0.1, "Br": -0.06}, "with_spin_orbit": {"sizes_of_spin_moments_μB": {"Cr": 3.05}, "net_spin_moment_μB_per_formula_unit": 3.02}, "without_it_on_the_same_k_points": {"sizes_of_spin_moments_μB": {"Cr": 3.04}, "net_spin_moment_μB_per_formula_unit": 3.0}, "list_of_orders": [{"order": "parallel spins", "energy_meV_per_magnetic_atom": 0}, {"order": "spins opposed in none of the Cr–Cr pairs at 3.70 Å, none at 3.99 Å and all at 6.94 Å", "energy_meV_per_magnetic_atom": 0.7}, {"order": "spins opposed in all of the Cr–Cr pairs at 3.70 Å, none at 3.99 Å and none at 6.94 Å", "energy_meV_per_magnetic_atom": 6.9}, {"order": "spins opposed in all of the Cr–Cr pairs at 3.70 Å, none at 3.99 Å and all at 6.94 Å", "energy_meV_per_magnetic_atom": 7.8}]}, "ground_state": {"method": "r²SCAN+U+rVV10", "program": "dft", "energy_above_hull_meV_per_atom": 9}, "notes_on_the_results": {"notes": ["By their coarse meshes of k-points, the list's energies can be several meV off.", "This is the lowest state found from 13 collinear starts. The list's distances and energies, per Cr, are from rougher runs with fewer k-points, on the structure relaxed from parallel spins. With the full k-points, and relaxed only where that promised a gain, the best other state lies 0.7 meV per Cr higher. The list leaves out further states, from +9.9 up."]}}